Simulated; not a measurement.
{"formula": "BaPdF6", "space_group": "R-3", "property": "band gap under pressure", "method": {"name": "r²SCAN, from cells of slightly less and more volume with the shape and atoms relaxed, at 0 K", "program": "dft", "known_error": "In our tests of r²SCAN on nine mostly stiff crystals without moments, the gap's dE/d ln V was on average 1.0 eV from the measured one and its dE/dP 7 meV per GPa, though a soft crystal's error per GPa can be many times that."}, "notes": ["The remaining notes are on the crystal's structure and ground state.", "In our tests on compounds of Rh, Ir, Pd, Pt or Au with oxygen or a halogen, the gap in r²SCAN was typically 30 to 50% narrower than HSE06's, which may itself be too wide."], "caution": "Some of these results are doubtful; see the notes after them.", "values": {"gap_slope_with_pressure_meV_per_GPa": -24.0, "gap_slope_with_log_volume_eV": 0.56, "least_direct_gap_slope_with_log_volume_eV": 0.35, "hydrostatic_bulk_modulus_GPa": 23.2}, "structure": {"cell": {"a": 5.366, "c": 15.119}, "sites": [["Ba", "3a", 0, 0, 0], ["Pd", "3b", 0, 0, 0.5], ["F", "18f", 0.0118, 0.4331, 0.0921]], "relaxed_in": "r²SCAN", "starting_structure": "a calculated one from the Alexandria database"}, "ground_state": {"method": "r²SCAN", "program": "dft", "energy_above_hull_meV_per_atom": 55, "band_gap_eV": 2.68, "magnetic_order": "none"}, "notes_on_the_results": {"notes": ["With 2% less and more volume (steps of 0.02 in ln V), and the shape and atoms relaxed, the pressure changes by +0.53 and −0.40 GPa, which is a bulk modulus of 23.2 GPa. Each 1% of volume changes a by 0.33% and c by 0.34%.", "The r²SCAN gap changes by −11 meV when squeezed and by +12 meV when stretched, so dE/d ln V is 0.56 eV and dE/dP is −24.0 meV per GPa.", "The least direct gap changes by −7 meV when squeezed and by +7 meV when stretched, so its dE/d ln V is 0.35 eV and its dE/dP is −15.2 meV per GPa.", "In this method a strain lowers the structure's energy, so it is mechanically unstable, and these results are for it with its symmetry kept.", "A slope of under 1 eV in the volume is within the method's error, so even its sign is unsure.", "The remaining notes are on the crystal's structure and ground state.", "The crystal lies 55 meV per atom above another structure of this formula, one built by analogy with a form of BaNiF₆, in space group R-3m."]}, "run_times": {"this_property": ["r²SCAN relaxation in a fixed cell, 7 runs (8 atoms, 7×7×7 k-mesh): from 4 s (2 steps) to 7 s (3 steps) on 16 vCPUs (AMD EPYC), summing to 41 s.", "r²SCAN single point with band energies, 3 runs (8 atoms): from 10 s (98 k-points, bands at 52 k-points) to 10 s (81 k-points, bands at 54 k-points) on 4 vCPUs (Intel Xeon), summing to 30 s.", "Together these used 13 vCPU-minutes."]}}